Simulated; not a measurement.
{"formula": "Rb2YScTe4", "space_group": "P2/m", "property": "spin–orbit splittings at the band edges", "method": {"name": "r²SCAN with spin–orbit coupling", "program": "dft", "known_error": "In our tests on 11 semiconductors with no atom heavier than tellurium, r²SCAN's split-off energies were typically 5% under the measured ones (in Carrier and Wei, arXiv:cond-mat/0403409), while its gaps are usually too narrow, and its spin splittings have had only one test against measurement (Sakano et al., arXiv:1205.3005)."}, "notes": ["The bands, and so the gap, were made self-consistent with spin–orbit coupling, with no atom moved.", "The crystal has an inversion, which with time reversal keeps every level twofold, so no band's spins are split.", "The remaining notes are on the crystal's structure and ground state.", "The gap in r²SCAN+rVV10 is typically 20 to 30% too narrow, by our tests.", "With spin–orbit coupling a gap in r²SCAN+rVV10 is usually too narrow, so it needn't be nearer the real one than the gap without."], "caution": "Some of these results are doubtful; see the notes after them.", "values": {"r²SCAN_gap_without_the_coupling_eV": 1.33, "r²SCAN_gap_with_the_coupling_eV": 1.05, "valence_top_at": "Γ", "conduction_bottom_at": "Γ", "valence_spin_splitting_meV": 0, "valence_spin_splitting_coefficient_α_eV_Å": 0, "conduction_spin_splitting_meV": 0, "conduction_spin_splitting_coefficient_α_eV_Å": 0}, "structure": {"cell": {"a": 7.622, "b": 4.396, "c": 8.789, "beta": 106.77}, "sites": [["Rb", "1a", 0, 0, 0], ["Rb", "1e", 0.5, 0.5, 0], ["Y", "1f", 0, 0.5, 0.5], ["Sc", "1g", 0.5, 0, 0.5], ["Te", "2m", 0.2433, 0, 0.6993], ["Te", "2n", 0.2786, 0.5, 0.306]], "relaxed_in": "r²SCAN+rVV10", "starting_structure": "a calculated one from the Alexandria database"}, "ground_state": {"method": "r²SCAN+rVV10", "program": "dft", "energy_above_hull_meV_per_atom": 8, "magnetic_order": "none"}, "notes_on_the_results": {"notes": ["Without the coupling, the valence edge at Γ has three levels within 470 meV. With it, the second pair of levels there lies 276 meV lower than the first, and the third 1.09 eV lower. The closest fit to one threefold level has a split-off energy of 855 meV. That doesn't count as a value, since levels so far apart may be unrelated, and fit by chance.", "Without the coupling, the conduction edge isn't a threefold level that lies clear of the other bands, so it gets no split-off energy."]}, "run_times": {"this_property": ["r²SCAN single point, 2 runs (8 atoms): 12 s (36 k-points) and 16 s (140 k-points) on 4 vCPUs (Intel Xeon).", "r²SCAN single point with band energies (8 atoms, 36 k-points, bands at 96 k-points): 5 s on 16 vCPUs (AMD EPYC).", "r²SCAN single point with band energies (8 atoms, 36 k-points, bands at 21 k-points): 12 s on 4 vCPUs (Intel Xeon).", "r²SCAN+SOC single point with band energies (8 atoms, 36 k-points, with a search for the band edges over many further k-points): 6 s on 16 vCPUs (AMD EPYC).", "Together these used 5.6 vCPU-minutes."]}}